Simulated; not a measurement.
{"film": "Ru", "face": "Ru(10-15)", "precursor": "Ru(EtCp)2", "co_reactants": ["O2"], "abbreviations": {"EtCpH": "1-ethylcyclopentadiene, C7H10", "EtCp": "ethylcyclopentadienyl, C7H9"}, "about": "A calculated cycle of thermal atomic layer deposition (ALD), in growth on one face of the film itself, so it says nothing of nucleation on another material. Its values are calculated, and use a measurement only where they say so. The precursor and the process may never have been tried, and volatility wasn't calculated. * marks an adsorbed species, (g) a gas and (s) a solid. Formulas show which atoms are joined, and no multiple bonds.", "caveat": "In rev-vdW-DF2's tests of this slab with Cl, CO and an adatom, a finer k-mesh than the energies' moved an energy of adsorption by up to 0.01 eV (0.6%), a wider cell (where the site was the same) by 0.01 eV (0.6%), and more held layers by 0.13 eV (7.0%), where the percentages are of those energies' mean size.", "series": ["Thermal ALD on Ru(10-15) with O2, in which the metal's precursor changes", "Thermal ALD on Ru(10-15) from Ru(EtCp)2, in which the co-reactant changes", "Thermal ALD from Ru(EtCp)2 and O2, in which the film or its face changes"], "conditions": "Ru(EtCp)2 at 10 Pa for 2 s, then O2 at 100 Pa for 10 s, each followed by 5 s in vacuum.", "method": {"slab": "The slab was cut from the crystal at rev-vdW-DF2's lattice (a = 2.711, c = 4.276 Å), and is 7.2 Å thick, with its lowest 50% of atoms held. It has narrow (0001) terraces, between steps of both close-packed sorts.", "dft": "Plane-wave PAW DFT in our DFT code. Each adsorbed fragment and each step was calculated alone on a slab about 11 to 14 Å wide. Learned potentials proposed poses and paths, and rev-vdW-DF2 gave the structures and the adsorbates' harmonic vibrations. r²SCAN+rVV10, optB88-vdW and RPBE are single points on those. optB88-vdW is close kin to rev-vdW-DF2, so their agreement shows little. RPBE has no dispersion, and can leave a molecule unbound on those structures, which acts as a false barrier to its landing, so its kinetics means little for bulky precursors.", "network": "The steps were listed by rule: the loss of each ligand, the scissions of small fragments, chosen transfers of H and of ligands, and the ways to volatile products. A step outside that list may be faster. A metal complex or silane that any of our cycles doses is taken only in the pose in which it lands, even where a step makes it on the face. Some have a form that is lower by 0.2 to about 2 eV, so such a step can be far too slow. A larger ligand breaks down only by the one or two routes that a rough search with the learned potential PET-MAD found easiest, and takes H in one order. That choice matters: for one Ru precursor, adding other cycles' carbon fragments cut the growth 7 to 600 times, and the precursor's own deposition thousands of times.", "rates": "Harmonic transition-state theory, on the adsorbates' own modes less a saddle's lowest, with those under 50 cm⁻¹ raised to that, and ideal gases with their full entropy. There's no tunnelling, and equivalent paths count once. Diffusion and a molecule's landing in its adsorbed state are assumed to have no barrier. An atom joins or leaves a solid, with no barrier, as a bare adatom. On a flat face a lone one usually lies well above the solid, so the last ligand may leave more easily at a real step or island. A metal atom can also do so with one of the face's O, as at a kink, and in a further run with one halogen. Either can give etching, which may or may not be real. Where DFT's layers of a compound film's own elements, or of Al or Zn, gather into islands, atoms also pass straight between those and the solids, which can speed etching as well as growth, though a step's values are a lone adatom's. Other atoms first have to leave theirs.", "simulation": "Our own mean-field rate equations, with 15 sites a nm² and nothing fitted to measurements, ran from the clean face for up to 100 cycles. Residues can go on building up for thousands, so even a growth that isn't marked as still changing may later fall, or stop. By-products never return, one with a metal, Si or B but no C or H leaves no faster than its vapour pressure in that functional allows (where it isn't also a reactant, and the calculated solids and 100 Pa of O2 can make it up; RPBE's is often many powers of ten above the others', and can give false etching), and the face keeps its structure. In a cycle, residues stay on top and block the face, and a solid that their chemical potentials favour is only noted. The precursor was also run by itself, on the steps that all its cycles on this face share, and once more with its metal's carbides, nitrides, oxides and phosphides free to grow and one atomic layer of the film within reach. Any carbon of its own can also become graphite, with no barrier, in a third such run, and in no other. In those three its own O, and its N except on a nitride, are crowded as its other fragments are. No other solid has a surface of its own, so the model can miss the growth of an oxide that ends a real window. The cycles ended sooner only where they repeated exactly, or were very slow to integrate. Any others are marked as still changing if their deposit varied by over 5% plus 0.005 atoms a nm² in the last 30, unless they swing. A swing's mean can depend on the time steps. Bare foreign adatoms that are under 1e-20 a site name no solid, unless the face also holds islands of them, or bare carbon chains.", "crowding": "A fragment's binding weakens as in DFT's layers of it, or of one with the same two or more atoms other than H, and steeply beyond the densest, which a small cell can make too sharp for a large ligand. Any other, and NH3, is raised by the layer's spreading pressure times its van der Waals footprint, and if it's volatile by at most its binding. Any attraction in DFT's layers is left out, unless single atoms gather into islands. A gas with a calculated vapour pressure counts as volatile above 1e-4 Pa, a sharp switch that can itself start or stop the growth. Only this cycle's own layers lend their curves, so another cycle on this face may crowd the same fragment differently. A molecule that may lie on top of the layer takes almost no room, so one that evaporates slowly can pile up past a layer. A metal complex's saddle is raised as its reactants are, and any other by the mean of its two sides. There are no hydrogen bonds between unlike species, so NH3 and H2O are hindered too much. In 5678 of our rev-vdW-DF2 calculations of a fragment or a saddle in a layer of another, made after this rule was chosen, the mean rise was 0.52 eV, and 0.80 eV by this rule, whose mean error was 0.50 eV (77% of the rises' mean size). 40% of those layers were of O, CO, Cl or F, and 75% on pure metals. A full layer can jam, since a step's products need their whole size in it, which can give a false lack of growth. Growth can be very sensitive to those sizes: making one residue 7% smaller cut one cycle's a hundredfold, and giving fragments that differ only in H their own sizes, in place of one, moved some onsets by over 200 K, in several functionals alike. The model also assumes that H crowds only H, that bare metal atoms crowd only each other, that a co-reactant's own O, N, halogen, Si, B, Al or Zn species crowd only each other (but for O beside a halide or oxide precursor), and that all the rest crowd each other. In DFT's layers those groups do crowd each other. The assumption stands in for a real layer's defects and for reactions on top of it, so the groups' amounts can add up to more than a real face holds. One further run has a single group. Where a layer was calculated in two cells, and its lone fragment binds more strongly in the wider one than in the narrower, that gain is left out, as is any smaller repulsion. Here an adsorbed metal atom with two or more O and nothing else is crowded as those O are, since by its footprint it would take the place of a layer of O. DFT's few cells of such oxides among O crowd them less than that, so their escape may be underestimated."}, "checks_against_measurements": ["This model missed our pass mark against published processes (70% of each outcome right, and temperatures within 50 K, better than guessing their median and 75% in order). So did an earlier version, whose cases guided its changes. It ran at its own doses, on flat faces, and is fitted to no case, but wasn't built blind to any. Growth counted, self-limited or not, at any temperature that the paper tried, unless one foreign solid stayed favoured. The figures are rev-vdW-DF2's. Its new cases are too few for a pass. Of 6 processes that grew the metal, it grew it in 3, but all of those are just old cases with one more dose. In 6 that grew an oxide or a nitride, it grew no metal, but nothing else either. For 7 precursors, its temperatures of decomposition were a mean 219 K from the published ones (42% of the absolute temperature; +162 K with its sign), or 120 K (23%; +40 K) if their carbon can become graphite, against 85 K for guessing their median. Many of the published ones are only upper bounds, and one is disputed. On the old cases, which are no test of the changes, it grew the metal in 19 of the 24 that did (RPBE in 4, and rev-vdW-DF2 in 2 if every adsorbate crowds every other), and wrongly in 3 of the 11 that didn't. It was off by 78 K (16%; +58 K) in 18 lowest reported temperatures of growth, against 47 K for guessing, and by 267 K (50%; +255 K) in 8 of decomposition, or 126 K (24%; +37 K) with graphite, against 86 K. Temperatures outside 50 to 650 °C count as those ends, and without graphite 9 of the 15 precursors didn't decompose below 650 °C. Most of the processes that grew the metal burn the ligands of Ru, Rh or Ir, and none confirms the model's growth from a chloride, or of a silicide or an aluminide.", "Against the tabulated enthalpies of 26 whole reactions of 12 precursors (halides, carbonyls and RuO₄), for each molecule of precursor, the mean absolute error was 1.57 eV (47% of the mean size) in rev-vdW-DF2, 1.59 (47%) in r²SCAN+rVV10, 1.94 (57%) in optB88-vdW and 1.76 (52%) in RPBE. Every one was too far uphill in every method, so the methods' spread doesn't show this error. VASP repeated three of them in all but RPBE, and was a further 0.05 to 0.36 eV uphill (2% to 13% of the error). In rev-vdW-DF2, 93 differences between them of over 0.3 eV (5.1 on average) were 15% off, and 95% had the right sign. So rev-vdW-DF2 missed our pass mark (0.5 eV and 15%). For 3 that burn two precursors' ligands, the mean absolute error was 5.53 eV (8.9% of the mean size) in rev-vdW-DF2, 4.46 (7.1%) in r²SCAN+rVV10, 5.67 (9.1%) in optB88-vdW and 4.88 (7.8%) in RPBE. So rev-vdW-DF2 missed our pass mark (the same).", "Against 15 barriers of small molecules on Ru, Rh, Ir and NiAl, derived from measurements (three are those of functionals that match molecular beams, one of them RPBE), the mean absolute error was 0.41 eV (46% of the mean size) in rev-vdW-DF2, 0.50 (55%) in r²SCAN+rVV10, 0.35 (39%) in optB88-vdW and 0.16 (18%) in RPBE. On average rev-vdW-DF2 put the 7 from the gas 0.56 eV (77%) too low, the 5 splittings on the surface 0.29 eV (31%) too low and the 3 recombinations 0.28 eV (22%) too high. In rev-vdW-DF2, 29 differences between them of over 0.2 eV (0.87 on average) were 58% off, and 86% had the right sign. So rev-vdW-DF2 missed our pass mark (0.2 eV and 25%, with differences under 50% off and 85% right in sign). RPBE met it. Trends between faces are barely tested. No measured case had a halogen, a precursor or a large ligand, or was on Mo or a silicide.", "Against 9 binding energies of H, O and small molecules on Ru, Rh and Ir, derived from measurements, the mean absolute error was 0.33 eV (29% of the mean size) in rev-vdW-DF2, 0.49 (43%) in r²SCAN+rVV10, 0.33 (29%) in optB88-vdW and 0.29 (25%) in RPBE. In rev-vdW-DF2, all of them were too strong. RPBE's error is mostly that of NH₃ and two alkanes, which it binds too weakly or not at all. In rev-vdW-DF2, 7 differences between them of over 0.2 eV (0.61 on average) were 25% off, and 100% had the right sign. So rev-vdW-DF2 missed our pass mark (0.2 eV and 25%, with differences under 50% off and 85% right in sign). Trends between faces are barely tested. No measured case had a halogen, a precursor or a large ligand, or was on Mo or a compound."], "this_network": {"fragments": 79, "steps": {"with a saddle": 139, "with no saddle on their lowest proposed path": 1, "with an estimated top": 1}, "layers": 11}, "how_steps_are_given": "Each functional's list is the reaction energy and the barrier (electronic, in eV), and log10 of the rate constant per second at 200, 300 and 400 °C. All are for the bare face, and count from reactants that lie apart, so crowding changes them. A rate is the constant times each reactant's coverage, and a landing's is for one site at its dose's pressure. The bonds and the prefactor are rev-vdW-DF2's, and the prefactor goes with the electronic barrier at 300 °C. The lists of fastest steps rank only scissions, chosen transfers and desorption, and not additions or most other reverse steps, which may be faster.", "cycle": {"simulation": "rev-vdW-DF2's at 300 °C", "outcome": "self-limited growth", "its last cycle's balance for each Ru atom, to two figures, without traces but with side reactions, which an endless supply of gas can make huge": "Ru(EtCp)2(g) + 15 O2(g) → Ru(s) + 11 CO2(g) + 2.8 CO(g) + 4.2 H2(g) + 4.8 H2O(g)", "route": "One closed route along that cycle's net flows, for one unit of Ru. Others run beside it, so its net reaction needn't be the balance.", "net": {"reaction": "Ru(EtCp)2(g) + 37/2 O2(g) → Ru(s) + 14 CO2(g) + 9 H2O(g)", "electronic energy, and free energy at 200, 300 and 400 °C with each gas at 1 bar, in eV": {"rev-vdW-DF2": [-76.09, -77.74, -78.18, -78.62], "r²SCAN+rVV10": [-75.22, -76.87, -77.3, -77.75], "optB88-vdW": [-76.15, -77.8, -78.24, -78.68], "RPBE": [-75.08, -76.73, -77.16, -77.61]}, "agreement": "The functionals agree on the sign at 300 °C, where they differ by up to 1.08 eV, or 1% of its mean size.", "by_other_methods": {"about": "Enthalpy at 298 K, partly from measurement. The gases and the solid's free atoms are in each method, in Gaussians, with rev-vdW-DF2's vibrations. The atoms condense by their elements' measured enthalpies of sublimation (CRC Handbook, 2000), and a compound forms from its elements in rev-vdW-DF2. It has no spin–orbit coupling, whose lowering of a heavy atom would put deposition further downhill. No rate or simulation uses it. Against the tabulated enthalpies of 12 reductions of gaseous halides and oxides by H₂, the mean absolute error was 0.46 eV (20% of the mean size) in ωB97M-V, 0.55 (23%) in ωB97M(2) and 0.35 (15%) in CCSD(T). So ωB97M-V missed our pass mark (0.5 eV and 15%). On the 26 reactions by which the slabs' methods were checked, the mean absolute error was 0.72 eV (21% of the mean size) in ωB97M-V, 0.85 (25%) in ωB97M(2) and 0.32 (9.4%) in CCSD(T). On the 3 that burn ligands, the mean absolute error was 1.68 eV (2.7% of the mean size) in ωB97M-V, 1.68 (2.7%) in ωB97M(2) and 0.32 (2.1%) in CCSD(T) (on the 1 that gave a value). No scored case had Rh or Ir.", "enthalpy_at_25_°C_eV": {"CCSD(T)": -80.3, "ωB97M-V": -79.12, "ωB97M(2)": -78.83}}}, "doses": [{"dose": "Ru(EtCp)2", "sum": "Ru(EtCp)2(g) + 7 O* → Ru(s) + 2 CCHCHCC* + 7 H2O(g) + 2 C2*", "steps": [{"step": "Ru(EtCp)2(g) → Ru(EtCp)2*", "rev-vdW-DF2": [-3.07, 0.0, 3.7, 3.6, 3.6], "r²SCAN+rVV10": [-3.64, 0.0, 3.7, 3.6, 3.6], "optB88-vdW": [-2.86, 0.0, 3.7, 3.6, 3.6], "RPBE": [0.29, 0.29, -2.3, -2.0, -1.7]}, {"step": "Ru(EtCp)2* → Ru(EtCp)* + (EtCp)*", "rev-vdW-DF2": [-2.4, 0.05, 11.9, 12.0, 12.1], "r²SCAN+rVV10": [-2.47, 0.08, 11.6, 11.8, 11.9], "optB88-vdW": [-2.44, 0.0, 12.5, 12.5, 12.5], "RPBE": [-2.67, 0.0, 12.5, 12.5, 12.5], "bonds_at_the_saddle": "Ru–C 2.56 Å", "log10_prefactor": 12.5}, {"step": "(EtCp)* → cyclo[C(CH2CH3)CCHCHCH]* + H*", "times": "2", "rev-vdW-DF2": [-0.24, 0.51, 9.3, 10.0, 10.4], "r²SCAN+rVV10": [-0.42, 0.42, 10.2, 10.7, 11.1], "optB88-vdW": [-0.11, 0.64, 7.9, 8.8, 9.5], "RPBE": [0.28, 0.92, 4.9, 6.3, 7.4], "bonds_at_the_saddle": "C–H 1.52 Å", "log10_prefactor": 14.4}, {"step": "cyclo[C(CH2CH3)CCHCHCH]* → cyclo[C(CHCH3)CCHCHCH]* + H*", "times": "2", "rev-vdW-DF2": [-0.33, 0.44, 9.3, 9.9, 10.4], "r²SCAN+rVV10": [-0.35, 0.49, 8.8, 9.5, 10.0], "optB88-vdW": [-0.29, 0.51, 8.5, 9.2, 9.8], "RPBE": [-0.22, 0.52, 8.4, 9.2, 9.8], "bonds_at_the_saddle": "C–H 1.55 Å", "log10_prefactor": 13.8}, {"step": "cyclo[C(CHCH3)CCHCHCH]* → cyclo[C(CHCH2)CCHCHCH]* + H*", "times": "2", "rev-vdW-DF2": [-0.62, 0.35, 9.3, 9.9, 10.3], "r²SCAN+rVV10": [-0.75, 0.33, 9.5, 10.1, 10.4], "optB88-vdW": [-0.54, 0.41, 8.7, 9.4, 9.9], "RPBE": [-0.53, 0.4, 8.8, 9.5, 9.9], "bonds_at_the_saddle": "C–H 1.18 Å", "log10_prefactor": 13.0}, {"step": "cyclo[C(CHCH2)CCHCHCH]* → cyclo[C(CHCH2)CCCHCH]* + H*", "times": "2", "rev-vdW-DF2": [0.04, 0.75, 6.5, 7.7, 8.6], "r²SCAN+rVV10": [0.08, 0.85, 5.5, 6.9, 7.8], "optB88-vdW": [-0.01, 0.73, 6.7, 7.9, 8.7], "RPBE": [-0.18, 0.58, 8.4, 9.2, 9.9], "bonds_at_the_saddle": "C–H 1.58 Å", "log10_prefactor": 14.3}, {"step": "cyclo[C(CHCH2)CCCHCH]* → cyclo[C(CHCH)CCCHCH]* + H*", "times": "2", "rev-vdW-DF2": [-0.21, 0.55, 8.3, 9.0, 9.6], "r²SCAN+rVV10": [-0.33, 0.56, 8.2, 9.0, 9.5], "optB88-vdW": [-0.04, 0.69, 6.8, 7.8, 8.5], "RPBE": [0.18, 1.0, 3.5, 5.1, 6.2], "bonds_at_the_saddle": "C–H 1.61 Å", "log10_prefactor": 13.9}, {"step": "cyclo[C(CHCH)CCCHCH]* → cyclo[C(CHC)CCCHCH]* + H*", "times": "2", "rev-vdW-DF2": [-0.24, 0.52, 8.7, 9.5, 10.1], "r²SCAN+rVV10": [-0.21, 0.54, 8.5, 9.4, 10.0], "optB88-vdW": [-0.22, 0.57, 8.2, 9.1, 9.7], "RPBE": [-0.32, 0.53, 8.6, 9.4, 10.0], "bonds_at_the_saddle": "C–H 1.69 Å", "log10_prefactor": 14.1}, {"step": "cyclo[C(CHC)CCCHCH]* → cyclo[CCCCHCH]* + CHC*", "times": "2", "rev-vdW-DF2": [0.1, 1.14, 1.8, 3.8, 5.2], "r²SCAN+rVV10": [0.02, 1.21, 1.1, 3.2, 4.7], "optB88-vdW": [0.14, 1.17, 1.5, 3.6, 5.0], "RPBE": [0.03, 1.13, 1.9, 3.9, 5.3], "bonds_at_the_saddle": "C–C 2.04 Å", "log10_prefactor": 13.8}, {"step": "cyclo[CCCCHCH]* → CCHCHCC*", "times": "2", "rev-vdW-DF2": [-1.17, 0.18, 11.5, 11.8, 12.0], "r²SCAN+rVV10": [-1.26, 0.2, 11.3, 11.7, 11.9], "optB88-vdW": [-1.15, 0.18, 11.6, 11.9, 12.1], "RPBE": [-1.08, 0.19, 11.5, 11.8, 12.0], "bonds_at_the_saddle": "C–C 1.91 Å", "log10_prefactor": 13.4}, {"step": "CHC* → C2* + H*", "times": "2", "rev-vdW-DF2": [-0.01, 0.74, 6.6, 7.8, 8.7], "r²SCAN+rVV10": [-0.11, 0.7, 7.0, 8.1, 8.9], "optB88-vdW": [0.04, 0.81, 5.8, 7.1, 8.1], "RPBE": [0.05, 0.81, 5.8, 7.1, 8.1], "bonds_at_the_saddle": "C–H 1.53 Å", "log10_prefactor": 14.3}, {"step": "Ru(EtCp)* + O* → RuO(EtCp)*", "rev-vdW-DF2": [0.81, -0.4, 2.0, 3.7], "r²SCAN+rVV10": [0.88, 1.49, -2.4, 0.4, 2.3], "optB88-vdW": [0.93, 1.23, 0.3, 2.7, 4.3], "RPBE": [1.06, 1.32, -0.6, 1.8, 3.6], "bonds_at_the_saddle": "Ru–O 2.30 Å", "log10_prefactor": 13.4}, {"step": "RuO(EtCp)* → RuO* + (EtCp)*", "rev-vdW-DF2": [-0.39, 0.33, 8.8, 9.6, 10.1], "r²SCAN+rVV10": [-0.37, 0.39, 8.2, 9.0, 9.7], "optB88-vdW": [-0.49, 0.13, 10.9, 11.3, 11.6], "RPBE": [-0.63, 0.18, 10.4, 10.9, 11.2], "bonds_at_the_saddle": "Ru–C 2.59 Å", "log10_prefactor": 12.5}, {"step": "RuO* → Ru(s) + O*, as at a kink, with no saddle by assumption", "reaction_energy_eV": {"rev-vdW-DF2": -0.44, "r²SCAN+rVV10": -0.44, "optB88-vdW": -0.43, "RPBE": -0.41}}, {"step": "H* + O* → OH*", "times": "14", "rev-vdW-DF2": [0.39, 1.27, 0.4, 2.7, 4.3], "r²SCAN+rVV10": [0.43, 1.38, -0.8, 1.6, 3.4], "optB88-vdW": [0.38, 1.32, -0.2, 2.2, 3.9], "RPBE": [0.34, 1.34, -0.4, 2.0, 3.7], "bonds_at_the_saddle": "O–H 1.42 Å", "log10_prefactor": 13.8}, {"step": "2 OH* → H2O* + O*", "times": "7", "rev-vdW-DF2": [0.44, 0.92, 3.5, 5.0, 6.0], "r²SCAN+rVV10": [0.48, 1.0, 2.6, 4.2, 5.4], "optB88-vdW": [0.46, 0.92, 3.5, 5.0, 6.1], "RPBE": [0.44, 1.15, 1.0, 3.0, 4.3], "bonds_at_the_saddle": "O–H 1.22 Å, H–O 1.23 Å", "log10_prefactor": 13.0}, {"step": "H2O* → H2O(g)", "times": "7", "rev-vdW-DF2": [0.84, 0.84, 6.6, 8.0, 9.0], "r²SCAN+rVV10": [1.0, 1.0, 4.9, 6.6, 7.8], "optB88-vdW": [0.83, 0.83, 6.7, 8.1, 9.0], "RPBE": [0.41, 0.41, 11.2, 11.8, 12.2], "log10_prefactor": 15.4}]}, {"dose": "O2", "sum": "2 CCHCHCC* + 37/2 O2(g) + 2 C2* → 14 CO2(g) + 2 H2O(g) + 7 O*", "steps": [{"step": "CCHCHCC* → CHCHC* + C2*", "times": "2", "rev-vdW-DF2": [-0.22, 0.94, 3.6, 5.3, 6.6], "r²SCAN+rVV10": [-0.36, 0.95, 3.5, 5.2, 6.5], "optB88-vdW": [-0.21, 0.94, 3.6, 5.3, 6.5], "RPBE": [-0.25, 0.97, 3.4, 5.1, 6.4], "bonds_at_the_saddle": "C–C 2.01 Å", "log10_prefactor": 13.6}, {"step": "CHCHC* → CHC* + CH*", "times": "2", "rev-vdW-DF2": [-0.38, 1.29, 0.1, 2.4, 4.0], "r²SCAN+rVV10": [-0.46, 1.35, -0.6, 1.8, 3.5], "optB88-vdW": [-0.26, 1.34, -0.5, 1.9, 3.6], "RPBE": [-0.27, 1.31, -0.1, 2.2, 3.8], "bonds_at_the_saddle": "C–C 1.75 Å", "log10_prefactor": 13.7}, {"step": "O2(g) → O2*", "times": "37/2", "rev-vdW-DF2": [-2.83, 0.0, 5.2, 5.1, 5.1], "r²SCAN+rVV10": [-2.8, 0.0, 5.2, 5.1, 5.1], "optB88-vdW": [-2.86, 0.0, 5.2, 5.1, 5.1], "RPBE": [-2.23, 0.0, 5.2, 5.1, 5.1]}, {"step": "CHC* → C2* + H*", "times": "2", "values": "as above"}, {"step": "O2* → 2 O*, with no saddle by assumption", "times": "37/2", "note": "Many starts of O2* fell apart as they relaxed on the learned potential PET-MAD, so the simulation lets it split and rejoin with no saddle, beside any path that has one. DFT didn't test that.", "reaction_energy_eV": {"rev-vdW-DF2": -3.57, "r²SCAN+rVV10": -3.83, "optB88-vdW": -3.57, "RPBE": -3.41}}, {"step": "C2* + O* → CCO*", "times": "6", "rev-vdW-DF2": [0.94, 2.08, -9.1, -5.3, -2.5], "r²SCAN+rVV10": [1.05, 2.27, -11.1, -6.9, -3.9], "optB88-vdW": [0.93, 2.06, -9.0, -5.1, -2.4], "RPBE": [0.85, 2.01, -8.4, -4.7, -2.0], "bonds_at_the_saddle": "C–O 1.93 Å", "log10_prefactor": 13.0}, {"step": "CCO* → CO* + C*", "times": "6", "rev-vdW-DF2": [-0.47, 0.57, 8.2, 9.2, 9.9], "r²SCAN+rVV10": [-0.55, 0.64, 7.4, 8.6, 9.4], "optB88-vdW": [-0.4, 0.54, 8.5, 9.5, 10.2], "RPBE": [-0.33, 0.44, 9.6, 10.4, 10.9], "bonds_at_the_saddle": "C–C 1.89 Å", "log10_prefactor": 14.2}, {"step": "CH* + O* → HCO*", "times": "2", "rev-vdW-DF2": [1.02, 1.49, -3.0, -0.2, 1.7], "r²SCAN+rVV10": [1.07, 1.6, -4.2, -1.2, 0.9], "optB88-vdW": [1.03, 1.48, -2.9, -0.1, 1.8], "RPBE": [1.12, 1.6, -4.1, -1.1, 0.9], "bonds_at_the_saddle": "C–O 1.82 Å", "log10_prefactor": 12.9}, {"step": "HCO* → CO* + H*", "times": "2", "rev-vdW-DF2": [-0.7, 0.07, 13.0, 13.1, 13.1], "r²SCAN+rVV10": [-0.74, 0.06, 13.0, 13.1, 13.1], "optB88-vdW": [-0.72, 0.08, 13.0, 13.1, 13.1], "RPBE": [-0.75, 0.05, 13.0, 13.1, 13.1], "bonds_at_the_saddle": "C–H 1.48 Å", "log10_prefactor": 13.6}, {"step": "C* + O* → CO*", "times": "6", "rev-vdW-DF2": [0.33, 1.22, -0.2, 2.0, 3.6], "r²SCAN+rVV10": [0.4, 1.34, -1.5, 1.0, 2.7], "optB88-vdW": [0.28, 1.19, 0.2, 2.4, 3.9], "RPBE": [0.35, 1.28, -0.9, 1.5, 3.2], "bonds_at_the_saddle": "C–O 1.93 Å", "log10_prefactor": 12.8}, {"step": "CO* + O* → CO2*", "times": "14", "rev-vdW-DF2": [0.99, 1.53, -3.2, -0.3, 1.6], "r²SCAN+rVV10": [1.0, 1.62, -4.2, -1.2, 0.9], "optB88-vdW": [0.97, 1.52, -3.1, -0.3, 1.7], "RPBE": [0.99, 1.55, -3.4, -0.5, 1.5], "bonds_at_the_saddle": "O–C 1.83 Å", "log10_prefactor": 13.1}, {"step": "CO2* → CO2(g)", "times": "14", "rev-vdW-DF2": [1.19, 1.19, 3.8, 6.0, 7.5], "r²SCAN+rVV10": [1.48, 1.48, 0.7, 3.4, 5.3], "optB88-vdW": [1.13, 1.13, 4.4, 6.5, 7.9], "RPBE": [0.19, 0.19, 13.0, 13.1, 13.1], "log10_prefactor": 16.4}, {"step": "H* + O* → OH*", "times": "2", "values": "as above"}, {"step": "OH* + H* → H2O*", "times": "2", "rev-vdW-DF2": [0.83, 1.33, -0.3, 2.0, 3.7], "r²SCAN+rVV10": [0.91, 1.45, -1.6, 1.0, 2.8], "optB88-vdW": [0.84, 1.39, -0.9, 1.5, 3.3], "RPBE": [0.77, 1.46, -1.8, 0.8, 2.7], "bonds_at_the_saddle": "O–H 1.33 Å", "log10_prefactor": 13.7}, {"step": "H2O* → H2O(g)", "times": "2", "values": "as above"}]}]}, "competing_reactions": {"fastest_steps_of_each_reactant_and_ligand": {"Ru(EtCp)2*": [{"step": "Ru(EtCp)2* → Ru(EtCp)* + (EtCp)*", "values": "as above"}, {"step": "Ru(EtCp)2* → Ru(cyclo[C(CH2CH3)CCHCHCH])(EtCp)* + H*", "rev-vdW-DF2": [-2.31, 0.56, 6.9, 7.9, 8.6], "r²SCAN+rVV10": [-2.35, 0.62, 6.3, 7.4, 8.2], "optB88-vdW": [-2.32, 0.45, 8.1, 8.9, 9.4], "RPBE": [-2.36, 0.01, 12.7, 12.7, 12.7], "bonds_at_the_saddle": "C–H 1.42 Å", "log10_prefactor": 12.8}, {"step": "Ru(EtCp)2* + H* → Ru(EtCp)* + EtCpH*", "note": "Its top is the highest of several saddles.", "rev-vdW-DF2": [-2.0, 1.12, -0.7, 1.5, 3.1], "r²SCAN+rVV10": [-2.05, 1.33, -3.0, -0.4, 1.5], "optB88-vdW": [-2.13, 1.05, 0.1, 2.1, 3.6], "RPBE": [-2.37, 0.99, 0.7, 2.7, 4.1], "bonds_at_the_saddle": "Ru–C 2.19 Å, C–H 1.40 Å", "log10_prefactor": 11.4}, {"step": "Ru(EtCp)2* → Ru(EtCp)2(g)", "rev-vdW-DF2": [3.07, 3.07, -16.8, -10.9, -6.7], "r²SCAN+rVV10": [3.64, 3.64, -22.9, -15.9, -11.0], "optB88-vdW": [2.86, 2.86, -14.6, -9.0, -5.1], "RPBE": [-0.29, 0.0, 13.0, 13.1, 13.1], "log10_prefactor": 16.1}], "O2*": [{"step": "O2* → 2 O*", "rev-vdW-DF2": [-3.57, 0.0, 13.0, 13.0, 13.0], "r²SCAN+rVV10": [-3.83, 0.02, 12.8, 12.9, 12.9], "optB88-vdW": [-3.57, 0.0, 13.0, 13.1, 13.1], "RPBE": [-3.41, 0.0, 13.0, 13.1, 13.1], "bonds_at_the_saddle": "O–O 1.51 Å", "log10_prefactor": 13.1}, {"step": "O2* → O2(g)", "rev-vdW-DF2": [2.83, 2.83, -13.4, -8.3, -4.7], "r²SCAN+rVV10": [2.8, 2.8, -13.1, -8.0, -4.4], "optB88-vdW": [2.86, 2.86, -13.8, -8.6, -4.9], "RPBE": [2.23, 2.23, -7.0, -3.0, -0.2], "log10_prefactor": 16.6}], "(EtCp)*": [{"step": "(EtCp)* → cyclo[C(CH2CH3)CCHCHCH]* + H*", "values": "as above"}, {"step": "(EtCp)* + O* → cyclo[C(CH2CH3)CCHCHCH]* + OH*", "rev-vdW-DF2": [0.16, 1.52, -1.6, 0.9, 2.7], "r²SCAN+rVV10": [0.02, 1.61, -2.6, 0.1, 2.1], "optB88-vdW": [0.27, 1.56, -2.0, 0.6, 2.5], "RPBE": [0.62, 1.69, -3.4, -0.6, 1.5], "bonds_at_the_saddle": "C–H 1.53 Å, H–O 1.17 Å", "log10_prefactor": 14.3}]}, "the_precursor_alone": {"about": "One dose and purge of the precursor on the clean face at 400 °C, in rev-vdW-DF2's simulation.", "gases_given_off_less_taken_up_per_nm2": {"H2(g)": 9.8, "Ru(EtCp)2(g)": -1.4}, "left_on_each_nm2": {"C2*": 3.8, "CCHCHCC*": 2.2, "CHCHC*": 0.061}, "one_of_its_routes": "Ru(EtCp)2(g) → Ru(s) + 2 CCHCHCC* + 7 H2(g) + 2 C2*", "steps": [{"step": "Ru(EtCp)2(g) → Ru(EtCp)2*", "values": "as above"}, {"step": "Ru(EtCp)2* → Ru(EtCp)* + (EtCp)*", "values": "as above"}, {"step": "Ru(EtCp)* → Ru(cyclo[C(CH2CH3)CCHCHCH])* + H*", "rev-vdW-DF2": [0.14, 1.07, 3.3, 5.1, 6.4], "r²SCAN+rVV10": [0.1, 1.12, 2.7, 4.6, 6.0], "optB88-vdW": [0.19, 1.11, 2.8, 4.7, 6.0], "RPBE": [0.36, 0.91, 4.9, 6.5, 7.5], "bonds_at_the_saddle": "C–H 1.54 Å", "log10_prefactor": 14.5}, {"step": "Ru(cyclo[C(CH2CH3)CCHCHCH])* → Ru* + cyclo[C(CH2CH3)CCHCHCH]*", "note": "Its lowest proposed path only rose, with no saddle, so the barrier is a lower bound for that path.", "rev-vdW-DF2": [0.02, 0.75, 5.2, 6.6, 7.6], "r²SCAN+rVV10": [-0.03, 0.88, 3.9, 5.5, 6.6], "optB88-vdW": [0.11, 0.69, 5.8, 7.1, 8.0], "RPBE": [0.3, 0.53, 7.5, 8.5, 9.2], "log10_prefactor": 13.2}, {"step": "(EtCp)* → cyclo[C(CH2CH3)CCHCHCH]* + H*", "values": "as above"}, {"step": "cyclo[C(CH2CH3)CCHCHCH]* → cyclo[C(CHCH3)CCHCHCH]* + H*", "times": "2", "values": "as above"}, {"step": "cyclo[C(CHCH3)CCHCHCH]* → cyclo[C(CHCH2)CCHCHCH]* + H*", "times": "2", "values": "as above"}, {"step": "cyclo[C(CHCH2)CCHCHCH]* → cyclo[C(CHCH2)CCCHCH]* + H*", "times": "2", "values": "as above"}, {"step": "cyclo[C(CHCH2)CCCHCH]* → cyclo[C(CHCH)CCCHCH]* + H*", "times": "2", "values": "as above"}, {"step": "cyclo[C(CHCH)CCCHCH]* → cyclo[C(CHC)CCCHCH]* + H*", "times": "2", "values": "as above"}, {"step": "cyclo[C(CHC)CCCHCH]* → cyclo[CCCCHCH]* + CHC*", "times": "2", "values": "as above"}, {"step": "cyclo[CCCCHCH]* → CCHCHCC*", "times": "2", "values": "as above"}, {"step": "CHC* → C2* + H*", "times": "2", "values": "as above"}, {"step": "2 H* → H2*, with no saddle by assumption", "times": "7", "note": "Many starts of H2* fell apart as they relaxed on the learned potential PET-MAD, so the simulation lets it split and rejoin with no saddle, beside any path that has one. DFT didn't test that.", "reaction_energy_eV": {"rev-vdW-DF2": 0.68, "r²SCAN+rVV10": 0.75, "optB88-vdW": 0.67, "RPBE": 0.64}}, {"step": "H2* → H2(g)", "times": "7", "rev-vdW-DF2": [0.61, 0.61, 7.9, 9.0, 9.7], "r²SCAN+rVV10": [0.76, 0.76, 6.3, 7.6, 8.5], "optB88-vdW": [0.55, 0.55, 8.5, 9.5, 10.1], "RPBE": [0.41, 0.41, 10.0, 10.7, 11.1], "log10_prefactor": 14.3}, {"step": "Ru* → Ru(s)", "reaction_energy_eV": {"rev-vdW-DF2": -0.42, "r²SCAN+rVV10": -0.42, "optB88-vdW": -0.39, "RPBE": -0.36}}]}, "by_thermodynamics": {"about": "Each reactant's most favourable overall reaction by itself or with the film, whatever its rate, among the calculated solids and this network's gases, by rev-vdW-DF2's free energy at 300 °C.", "Ru(EtCp)2": {"reaction": "Ru(EtCp)2(g) → Ru(s) + 19/2 C(s) + 9/2 CH4(g)", "electronic energy, and free energy at 200, 300 and 400 °C with each gas at 1 bar, in eV": {"rev-vdW-DF2": [-4.77, -7.06, -7.48, -7.89], "r²SCAN+rVV10": [-4.83, -7.13, -7.55, -7.95], "optB88-vdW": [-4.96, -7.26, -7.68, -8.08], "RPBE": [-3.83, -6.12, -6.54, -6.95]}, "agreement": "The functionals agree on the sign at 300 °C, where they differ by up to 1.14 eV, or 16% of its mean size."}, "O2": {"reaction": "Ru(s) + O2(g) → RuO2(s)", "electronic energy, and free energy at 200, 300 and 400 °C with each gas at 1 bar, in eV": {"rev-vdW-DF2": [-3.52, -2.56, -2.37, -2.18], "r²SCAN+rVV10": [-3.73, -2.77, -2.58, -2.4], "optB88-vdW": [-3.79, -2.83, -2.64, -2.45], "RPBE": [-2.5, -1.54, -1.35, -1.16]}, "agreement": "The functionals agree on the sign at 300 °C, where they differ by up to 1.29 eV, or 58% of its mean size."}}, "decomposition_in_the_gas": {"method": "Single points in Gaussian bases in our DFT code, on PBE0-D3(BJ) structures, for the single steps that a search with the learned potential OrbMol-v2 found likeliest. Saddles have transition-state theory's rates, and bonds that break without one a ceiling, from rejoining at every collision. The rates are for 10 Pa of the vapour in 100 Pa of N2, and are forward ones alone, so less is lost where the products rejoin. Surfaces, chains and routes of several steps aren't counted, and can be far faster. Against 5 measured rates of silanes' and aluminium alkyls' eliminations at high pressure, the rates were off by a mean factor of 18.1 in ωB97M-V, 19.8 in PBE0-D3(BJ) and 86.0 in r²SCAN-D4. As free-energy barriers, in ωB97M-V, 8 differences between them of over 0.2 eV (0.68 on average) were 29% off, and 100% had the right sign. So ωB97M-V missed our pass mark (tenfold, with differences under 50% off and 85% right in sign). No transition metal's rate was checked, nor the slowing at low pressure. These rates aren't in the simulation.", "Ru(EtCp)2": {"fastest_at_400_°C": "Ru(EtCp)2 → Ru(cyclo[C(CH2)CHCHCHCH])(EtCp) + CH3", "log10 of a ceiling on the calculated channels' forward rate per second at 200, 300 and 400 °C": {"ωB97M-V": [-18.3, -11.7, -7.0], "PBE0-D3(BJ)": [-16.8, -10.4, -5.9], "r²SCAN-D4": [-13.3, -7.5, -3.5], "ωB97M(2)": [-18.6, -11.9, -7.2], "CCSD(T)": [-17.8, -11.2, -6.6]}}, "O2": {"fastest_at_400_°C": "O2 → 2 O", "log10 of a ceiling on the calculated channels' forward rate per second at 200, 300 and 400 °C": {"ωB97M-V": [-48.3, -38.7, -32.0], "PBE0-D3(BJ)": [-49.1, -39.4, -32.5], "r²SCAN-D4": [-51.4, -41.2, -34.1], "ωB97M(2)": [-47.9, -38.4, -31.7], "CCSD(T)": [-45.8, -36.6, -30.2]}}}}, "simulated_growth": {"about": "Simulated every 25 °C. Growth is the metal's atoms a nm² in the last cycle, and counts from 0.15. It's unlimited, as in chemical vapour deposition, if it's over 30 or if a dose of the precursor by itself still deposits over a quarter as much after 200 to 1,900 s of it, on the shared steps, which lack any traps or routes that this cycle's add. That deposit may then still be changing, by tenfold or more. What one reactant deposits otherwise is named at about that share, and etching is a net loss of the metal. Such rates assume an endless supply of gas. Self-limited growth needn't be saturated, since the cycle may clear the residues that stop a reactant by itself. A window is where growth is self-limited, the metal's share of the deposit is within 9 at.% of the film's, the precursor doesn't go on depositing with its residues, and no foreign solid is named. One is named only if it's favoured at the end of every dose (in unlimited growth, of the precursor's), among the elements and the incomplete set of compounds, nearly all binary, that were calculated. The face also has to hold over one atom a nm² of each of its foreign elements, even if only in whole ligands, so a solid may be favoured within a window too. Of several, the one that gains most for each of its atoms is named, though another may be more stable. Where the cycles swing, and no solid passes that test in all of them, one that passes it in over half of them is named. All four functionals put every checked deposition from a halide, a carbonyl or RuO4 too far uphill, by about half of its enthalpy's mean size, so a lack of growth, or etching, may be false even where they agree.", "doubt": "In the model all sites are alike, and each fragment and top has the best place that was found, so on this face every site can act as the step's edge, and the terraces have no paths of their own. As the precursor lands, a ligand already lets go of much of its hold on the metal, so its binding includes that, and its first barriers aren't those of the whole molecule. Whether a search finds such a form is partly chance, and can make similar precursors' binding differ by over 2 eV. The precursor's carbon has no sink in the model's main runs, so any that stays shuts the face, and limits the growth by assumption. A lack of deposition by the precursor alone, or a window's upper end, is therefore no sign that it's stable. In the other limit, if its carbon can also become graphite with no barrier, which may be too easy, the precursor alone first goes on depositing at 300 °C in rev-vdW-DF2. Only bare C atoms and chains become graphite, so any other fragments can jam the face, and delay that by over 100 K. RuO2 or RuO3 leaves as fast as its vapour pressure in the model allows at 550 to 650 °C in rev-vdW-DF2; 600 to 650 °C in r²SCAN+rVV10; 525 to 650 °C in optB88-vdW; 400 to 575 °C in RPBE. That rate is an upper bound, and the pressure can be several powers of ten off, so any etching, onset or end of growth there is unsure. Up to 400 °C the film is etched as RuO4 in only some functionals (200 to 400 °C in RPBE), so that may be their error. Near or below the simulated amounts of O*, DFT's layers rebuild the face or react, so their saturation is unsure, and a real face may go on reacting. Whether rev-vdW-DF2 has a window rests on which adsorbates are assumed to crowd each other.", "rev-vdW-DF2": {"outcomes": {"50 to 150 °C": "no growth of Ru, with solid RuO2 favoured", "175 to 475 °C": "self-limited growth", "500 to 650 °C": "etching"}, "°C": [100, 150, 200, 250, 300, 350, 400], "Ru in a cycle": [0, 0, 1.5, 1.5, 1.6, 1.8, 1.9], "Ru from the precursor alone, with no sink for its carbon": [0, 0, 0, 0, 0, 0, 0], "Ru from the precursor alone, if its residues can form solids, and its carbon graphite, with no barrier": [0, 0.015, 0, 0, 0.65, 3.2, 7.6], "C left in broken ligands by its first dose": [20, 21, 21, 21, 20, 20, 19], "at_150_°C_where_the_cycles_give_no_growth": {"left_on_each_nm2": {"O*": 18, "CHCHC*": 3.5, "RuO(EtCp)*": 0.63, "CCHC(C)O*": 0.11}}}, "r²SCAN+rVV10": {"outcomes": {"50 to 175 °C": "no growth of Ru, with solid RuO2 favoured", "200 to 500 °C": "self-limited growth", "525 to 650 °C": "etching"}, "°C": [100, 150, 200, 250, 300, 350, 400], "Ru in a cycle": [0, 0, 1.5, 1.5, 1.5, 1.7], "Ru from the precursor alone, with no sink for its carbon": [0, 0, 0, 0, 0, 0, 0], "Ru from the precursor alone, if its residues can form solids, and its carbon graphite, with no barrier": [0, 0, 0.021, 0, 0, 0.41, 3.1], "where_the_layer_swings_from_cycle_to_cycle_so_that_the_last_ones'_mean_is_given": "200 °C", "C left in broken ligands by its first dose": [10, 20, 21, 21, 21, 20, 20], "at_175_°C_where_the_cycles_give_no_growth": {"left_on_each_nm2": {"O*": 17, "CHCHC*": 3.5, "RuO(EtCp)*": 0.64}}}, "optB88-vdW": {"outcomes": {"50 to 175 °C": "no growth of Ru, with solid RuO2 favoured", "200 to 475 °C": "self-limited growth", "500 to 650 °C": "etching"}, "°C": [100, 150, 200, 250, 300, 350, 400], "Ru in a cycle": [0, 0, 1.4, 1.5, 1.6, 1.8, 1.7], "Ru from the precursor alone, with no sink for its carbon": [0, 0, 0, 0, 0, 0, 0], "Ru from the precursor alone, if its residues can form solids, and its carbon graphite, with no barrier": [0, 0, 0, 0, 1.7, 3.0, 5.0], "C left in broken ligands by its first dose": [19, 21, 21, 21, 21, 20, 19], "at_175_°C_where_the_cycles_give_no_growth": {"left_on_each_nm2": {"O*": 18, "CHCHC*": 4.8, "RuO(EtCp)*": 0.22, "CCHC(C)O*": 0.12}, "most_limiting_step": "Ru(EtCp)* → Ru(cyclo[C(CH2CH3)CCHCHCH])* + H*, in the dose and purge of Ru(EtCp)2. Its barrier on the bare face is 1.11 eV. Made ten times faster both ways, it raises the growth a few cycles later from 5e-08 to 4.1e-07, the most of 47 tried that pile up no residue. Over the last 20 of 200 more cycles the mean growth is 4.9e-07 with that haste, and 6e-08 without."}}, "RPBE": {"outcomes": {"50 to 175 °C": "no growth of Ru, with solid RuO2 favoured", "200 to 650 °C": "etching"}, "°C": [100, 150, 200, 250, 300, 350, 400], "Ru in a cycle": [0, -0.013, -0.29, -1.7, -190, -2900, -22000], "Ru from the precursor alone, with no sink for its carbon": [0.013, 0, 0, 0, 0, 0, 0], "Ru from the precursor alone, if its residues can form solids, and its carbon graphite, with no barrier": [0.013, 0.011, 0.019, 0.03, 0.045, 0.064, 0.088], "C left in broken ligands by its first dose": [0.27, 0.55, 0.74, 0.99, 1.5, 1.7], "at_175_°C_where_the_cycles_give_no_growth": {"left_on_each_nm2": {"O*": 13, "RuO(EtCp)*": 1.6}}}, "rev-vdW-DF2, if every adsorbate crowds every other": {"50 to 300 °C": "no growth of Ru, with solid RuO2 favoured", "325 °C": "self-limited growth, with solid C favoured", "350 to 375 °C": "no growth of Ru, with solid RuO2 favoured", "400 °C": "self-limited growth, with solid C favoured", "425 to 450 °C": "etching, with solid RuO2 favoured", "475 to 650 °C": "etching"}}, "one_simulated_cycle": {"about": "Cycle 3 of rev-vdW-DF2's simulation at 300 °C, on each nm². Only the largest amounts are given.", "doses": [{"dose": "Ru(EtCp)2", "gases_given_off_less_taken_up": {"H2(g)": 6.8, "CO(g)": 4.5, "H2O(g)": 4.4, "Ru(EtCp)2(g)": -1.6, "CO2(g)": 0.4}, "left_after_its_purge": {"O*": 5.6, "C2*": 2.1, "CCHCHCC*": 1.8, "RuO*": 0.087}}, {"dose": "O2", "gases_given_off_less_taken_up": {"O2(g)": -24, "CO2(g)": 17, "H2O(g)": 3.1}, "left_after_its_purge": {"O*": 15}}]}, "simulated_window_up_to_400_°C": {"rev-vdW-DF2": "175 to 400 °C", "r²SCAN+rVV10": "200 to 400 °C", "optB88-vdW": "200 to 400 °C", "RPBE": "none", "agreement": "The functionals disagree on whether there is one.", "rev-vdW-DF2, if every adsorbate crowds every other": "none", "what the precursor's own deposition leaves of each window if its carbon can also become graphite with no barrier": {"rev-vdW-DF2": "175 to 275 °C", "r²SCAN+rVV10": "200 to 325 °C", "optB88-vdW": "200 to 275 °C"}, "caveat": "Within rev-vdW-DF2's window, a long dose of the precursor by itself favours solid C. It might go on decomposing on that solid, which the model can't show, so a real window may end far lower.", "solids_within_a_cycle": "At 300 °C rev-vdW-DF2 favours solid RuO2 after O2, by 0.68 eV an atom. The model keeps such atoms on top, for another dose to remove, so a real film may be less pure, or that solid."}}